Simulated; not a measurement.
{"formula": "Ba4IrAg3", "space_group": "Pm", "property": "plasma frequency and Fermi velocity", "method": {"name": "r²SCAN", "program": "The DFT code and BoltzTraP2 26.3.1", "known_error": "In our tests on 28 metals, its plasma frequencies missed the measured ones by 13% in the median and were mostly too high, most of all in the magnets Fe and FeSn, at 1.7 and 2.6 times the measured."}, "notes": ["BoltzTraP2 interpolated the bands from 584 irreducible k-points. The sums over the Fermi surface are at 300 K, without spin–orbit coupling. The plasma frequency is Drude's, unscreened. All electrons are taken to have one mean free path λ, which isn't calculated. Correlations that make electrons heavier are left out."], "structure": {"cell": {"a": 6.518, "b": 4.755, "c": 8.653, "beta": 90.34}, "sites": [["Ba", "1a", 0, 0, 0], ["Ba", "1a", 0.2602, 0, 0.4764], ["Ba", "1b", 0.5059, 0.5, 0.8799], ["Ba", "1b", 0.7276, 0.5, 0.3285], ["Ir", "1a", 0.4994, 0, 0.137], ["Ag", "1a", 0.7675, 0, 0.6339], ["Ag", "1b", 0.2485, 0.5, 0.2036], ["Ag", "1b", 0.9907, 0.5, 0.6992]], "relaxed_in": "r²SCAN", "starting_structure": "a calculated one from the Open Quantum Materials Database"}, "values": {"plasma_frequency_eV": 2.59, "rms_fermi_velocity_1e5_m_per_s": 3.71, "resistivity_times_mean_free_path_1e-16_ohm_m2": 28.8, "lowest_plasma_frequency_eV": 2.46, "highest_plasma_frequency_eV": 2.69, "resistivity_times_mean_free_path_along_best_axis_1e-16_ohm_m2": 27.0, "resistivity_times_mean_free_path_along_worst_axis_1e-16_ohm_m2": 30.1}, "ground_state": {"method": "r²SCAN", "program": "dft", "energy_above_hull_meV_per_atom": 58, "magnetic_order": "none"}, "notes_on_the_results": {"notes": ["The plasma frequency is 2.69 eV along b, 2.62 at 11° from the normal to the bc plane and 2.46 at 11° from c, with a root mean square of 2.59. On their own k-mesh, these sums have 0.63 states per eV and atom at the Fermi level.", "The resistivity times λ is 27.0 × 10⁻¹⁶ Ω m² along b, 29.4 at 6° from [101] and 30.1 at 10° from [10−1], with a harmonic mean of 28.8."]}, "run_times": {"this_property": ["r²SCAN single point with band energies, 5 runs (8 atoms, 168 k-points): from 15 s (bands at 84 k-points) to 36 s (bands at 584 k-points) on 16 vCPUs, summing to 2.1 min.", "BoltzTraP2, band interpolation and Boltzmann transport, 3 runs (8 atoms, 4 bands): from 2 s (84 irreducible k-points) to 4 s (584 irreducible k-points) on 4 vCPUs (AMD EPYC), summing to 9 s.", "Together these used 34 vCPU-minutes."]}}